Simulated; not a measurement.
{"formula": "PuAl2", "space_group": "Fd-3m", "property": "plasma frequency and Fermi velocity", "method": {"name": "r²SCAN", "program": "The DFT code and BoltzTraP2 26.3.1", "known_error": "In our tests on 28 metals, its plasma frequencies missed the measured ones by 13% in the median and were mostly too high, most of all in the magnets Fe and FeSn, at 1.7 and 2.6 times the measured."}, "notes": ["BoltzTraP2 interpolated the bands from 165 irreducible k-points. The sums over the Fermi surface are at 300 K, without spin–orbit coupling. The plasma frequency is Drude's, unscreened. All electrons are taken to have one mean free path λ, which isn't calculated. Correlations that make electrons heavier are left out.", "In reality an actinide's 5f bands are much changed by spin–orbit coupling and by correlation, which are left out, so these figures are only a rough guide wherever those bands reach the Fermi level.", "These are the figures of the magnetic order that is given, and can change much with that order.", "The remaining notes are on the crystal's structure and ground state.", "A partly filled 5f shell has several states in r²SCAN, and a calculation can end in one that is up to 0.1 eV per atom above the lowest, with another gap and another ranking of the magnetic orders. In our tests, r²SCAN's volumes for metals with moments on plutonium ran from 6% too small to 10% too large.", "The ground state's moments on plutonium are the spins alone, without the orbital moments that spin–orbit coupling brings. The real moments on plutonium, and their order, may be quite different, and in many such metals they vanish.", "DFT can miss strong correlation in the 5f bands of plutonium, so the real states at the Fermi level may be quite different.", "r²SCAN can give a metal moments that are too large, or that the real one lacks, and can choose the wrong order."], "caution": "The crystal's structure or ground state is in some doubt; see the notes after the results.", "structure": {"origin_choice": 2, "cell": {"a": 7.832}, "sites": [["Pu", "8a", 0.125, 0.125, 0.125], ["Al", "16d", 0.5, 0.5, 0.5]], "relaxed_in": "r²SCAN", "starting_structure": "a calculated one from the Materials Project"}, "values": {"plasma_frequency_eV": 4.2, "rms_fermi_velocity_1e5_m_per_s": 4.59, "resistivity_times_mean_free_path_1e-16_ohm_m2": 14.9, "spin_polarisation_of_current_percent": -30}, "ground_state": {"method": "r²SCAN", "program": "dft", "energy_above_hull_meV_per_atom": 0, "magnetic_order": "ferromagnetic"}, "notes_on_the_results": {"notes": ["The mean plasma frequency is 2.49 eV for the majority spin and 3.38 eV for the minority spin, which add in squares. In these sums the two spins have 0.49 and 0.15 states per eV and atom, with root-mean-square velocities of 3.12 and 7.52 × 10⁵ m/s. With one relaxation time, the current's spin polarisation is 30%, in favour of the minority spin.", "The remaining notes are on the crystal's structure and ground state.", "Spin–orbit coupling takes the ground state's density of states at the Fermi level from 0.64 to 1.01 per eV per atom. So large a change may come from a sharp peak, and is then unreliable."]}, "run_times": {"this_property": ["r²SCAN single point with band energies, 2 runs (6 atoms, 9×9×9 k-mesh, spin-polarised): 22 s (bands at 35 k-points) and 24 s (bands at 72 k-points) on 4 vCPUs (AMD EPYC).", "r²SCAN single point with band energies, 3 runs (6 atoms, 9×9×9 k-mesh, spin-polarised): from 16 s to 17 s (both of those: bands at 320 k-points) on 16 vCPUs (AMD EPYC), summing to 49 s.", "BoltzTraP2, band interpolation and Boltzmann transport, 3 runs (6 atoms, 13 bands): from 18 s (165 irreducible k-points) to 27 s (35 irreducible k-points) on 4 vCPUs (AMD EPYC), summing to 69 s.", "Together these used 21 vCPU-minutes."]}}